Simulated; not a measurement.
{"formula": "Cs2Rb2HgP2", "space_group": "R-3m", "property": "effective masses", "method": {"name": "r²SCAN+rVV10 without spin–orbit coupling or phonons, as the bare bands' conductivity masses, averaged over each edge's carriers at 300 K", "program": "The DFT code and BoltzTraP2 26.3.1", "known_error": "In our tests against HSE06 with spin–orbit coupling, r²SCAN's mean masses were 8% off for the electrons of 12 semiconductors and 13% off for the holes of nine, which were mostly too light."}, "notes": ["A carrier's mass is the harmonic mean over directions.", "The distance to the next band is the least at one k-point, among the states within 0.1 eV of the edge.", "Coordinates of k are in the reciprocal axes of the conventional cell.", "The remaining notes are on the crystal's structure and ground state.", "Without spin–orbit coupling, a narrow gap in r²SCAN+rVV10 of a compound of Sb, Te, Hg or Tl can be too wide as well as too narrow."], "structure": {"cell": {"a": 6.069, "c": 27.254}, "sites": [["Cs", "6c", 0, 0, 0.3838], ["Rb", "6c", 0, 0, 0.2087], ["Hg", "3a", 0, 0, 0], ["P", "6c", 0, 0, 0.0878]], "relaxed_in": "r²SCAN+rVV10", "starting_structure": "a calculated one from the Open Quantum Materials Database"}, "values": {"electron_mass_mₑ": 0.32, "electron_masses_by_direction_mₑ": {"in the ab plane": 0.36, "along c": 0.25}, "electron_density_of_states_mass_mₑ": 0.31, "effective_density_of_conduction_states_at_300_K_per_cm3": 4.4e+18, "conduction_bottom_at": "Γ", "distance_to_the_next_conduction_band_eV": 1.05, "hole_mass_mₑ": 2.8, "hole_masses_by_direction_mₑ": {"in the ab plane": 2.0, "along c": 14}, "hole_density_of_states_mass_mₑ": 6.5, "effective_density_of_valence_states_at_300_K_per_cm3": 4.2e+20, "valence_top_at": "zone-boundary point k = (0.5, 0, 0.5)", "distance_to_the_next_valence_band_eV": 0.17}, "ground_state": {"method": "r²SCAN+rVV10", "program": "dft", "energy_above_hull_meV_per_atom": 10, "magnetic_order": "none"}, "run_times": {"this_property": ["r²SCAN+rVV10 single point with band energies, 2 runs (7 atoms, 32 k-points): 8 s (bands at 28 k-points) and 24 s (bands at 55 k-points) on 4 vCPUs (Intel Xeon).", "r²SCAN+rVV10 single point with band energies, 4 runs (7 atoms, 32 k-points): from 4 s (bands at 112 k-points) to 19 s (bands at 320 k-points) on 16 vCPUs (Intel Xeon), summing to 51 s.", "BoltzTraP2, band interpolation and Boltzmann transport (7 atoms, 3 bands, 328 irreducible k-points): 10 s on 4 vCPUs (AMD EPYC).", "Together these used 16 vCPU-minutes."]}}